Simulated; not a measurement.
{"formula": "K2Si4O9", "space_group": "P6_3/m", "property": "effective masses", "method": {"name": "r²SCAN without spin–orbit coupling or phonons, as the bare bands' conductivity masses, averaged over each edge's carriers at 300 K", "program": "The DFT code and BoltzTraP2 26.3.1", "known_error": "In our tests against HSE06 with spin–orbit coupling, r²SCAN's mean masses were 8% off for the electrons of 12 semiconductors and 13% off for the holes of nine, which were mostly too light."}, "notes": ["A carrier's mass is the harmonic mean over directions.", "The distance to the next band is the least at one k-point, among the states within 0.1 eV of the edge.", "The remaining notes are on the crystal's structure and ground state.", "The measured crystal that matches it was made under high pressure, and may be only metastable at normal pressure.", "The gap in r²SCAN is typically 20 to 30% too narrow, by our tests."], "structure": {"cell": {"a": 6.615, "c": 9.533}, "sites": [["K", "4f", "1/3", "2/3", 0.0569], ["Si", "2b", 0, 0, 0], ["Si", "6h", 0.3652, 0.1308, 0.25], ["O", "6h", 0.4907, 0.4174, 0.25], ["O", "12i", 0.0214, 0.7898, 0.6061]], "relaxed_in": "r²SCAN", "starting_structure": "a measured one from the Crystallography Open Database"}, "values": {"electron_mass_mₑ": 0.47, "electron_masses_by_direction_mₑ": {"in the ab plane": 0.49, "along c": 0.45}, "electron_density_of_states_mass_mₑ": 0.47, "effective_density_of_conduction_states_at_300_K_per_cm3": 8e+18, "conduction_bottom_at": "Γ", "distance_to_the_next_conduction_band_eV": 1.75, "hole_mass_mₑ": 2.7, "hole_masses_by_direction_mₑ": {"in the ab plane": 4.1, "along c": 1.6}, "hole_density_of_states_mass_mₑ": 5.6, "effective_density_of_valence_states_at_300_K_per_cm3": 3.4e+20, "valence_top_at": "M", "distance_to_the_next_valence_band_eV": 0.0}, "ground_state": {"method": "r²SCAN", "program": "dft", "energy_above_hull_meV_per_atom": 0, "magnetic_order": "none"}, "run_times": {"this_property": ["r²SCAN single point with band energies, 5 runs (30 atoms, 48 k-points): from 4 s (bands at 27 k-points) to 37 s (bands at 196 k-points) on 16 vCPUs, summing to 2.2 min.", "BoltzTraP2, band interpolation and Boltzmann transport (30 atoms, 7 bands, 360 irreducible k-points): 6 s on 4 vCPUs (AMD EPYC).", "Together these used 35 vCPU-minutes."]}}